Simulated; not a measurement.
{"formula": "C12H10O4S2", "space_group": "P-1", "property": "Bader charges", "method": {"name": "r²SCAN+rVV10, with Bader's analysis of the density", "program": "our DFT code", "known_error": "In our tests on over 100 crystals, our DFT code's and VASP's mean charges of an element differed by 0.01 e in the median, and by about 0.3 e at most, in perchlorates, where our DFT code's match a calculation with all the electrons."}, "notes": ["Sites are numbered by element in the order of the structure's list, and are given only where an element's atoms differ by 0.05 e or more.", "A Bader charge is not an oxidation state: in a salt it's usually smaller, and in an alloy it also counts how the atoms share the space.", "Our own script averages the atoms' charges, and gives any maximum of the density on a bond between two like atoms of a non-metal or metalloid to those atoms.", "The remaining notes are on the crystal's structure and ground state.", "In a crystal of molecules, the gap in r²SCAN+rVV10 was typically 35 to 45% narrower than by G₀W₀ in our tests."], "values": {"mean_charges_e": {"C": 0.28, "H": 0.08, "O": -1.19, "S": 0.28}, "charges_of_unlike_sites_e": {"C1": -0.2, "C2": 0.39, "C3": -0.21, "C4": 1.66, "C5": 0.01, "C6": 0.02, "H1": 0.08, "H2": 0.09, "H3": 0.07, "H4": 0.07, "H5": 0.12, "O1": -1.16, "O2": -1.22}, "mean_basin_volumes_Å3": {"C": 9.3, "H": 6.0, "O": 16.0, "S": 23.3}}, "structure": {"cell": {"a": 3.777, "b": 5.884, "c": 13.473, "alpha": 79.19, "beta": 90.42, "gamma": 73.99}, "sites": [["C", "2i", 0.0664, 0.0171, 0.4502], ["C", "2i", 0.1062, 0.7432, 0.0906], ["C", "2i", 0.2167, 0.1887, 0.2784], ["C", "2i", 0.2598, 0.3441, 0.1841], ["C", "2i", 0.2694, 0.8447, 0.3998], ["C", "2i", 0.3558, 0.9416, 0.303], ["H", "2i", -0.0071, 0.6972, 0.025], ["H", "2i", 0.0531, 0.0806, 0.8975], ["H", "2i", 0.3496, 0.6539, 0.4324], ["H", "2i", 0.3942, 0.7358, 0.0805], ["H", "2i", 0.5162, 0.8373, 0.2522], ["O", "2i", 0.0753, 0.5758, 0.1814], ["O", "2i", 0.4424, 0.2728, 0.1164], ["S", "2i", 0.0178, 0.6985, 0.6241]], "relaxed_in": "r²SCAN+rVV10", "starting_structure": "a measured one from the Crystallography Open Database"}, "ground_state": {"method": "r²SCAN+rVV10", "program": "our DFT code", "energy_above_hull_meV_per_atom": 221, "magnetic_order": "none"}, "notes_on_the_results": {"notes": ["The remaining notes are on the crystal's structure and ground state.", "Its volume ends 7% smaller than in the measured structure from which it began. The calculation leaves out thermal and zero-point expansion."]}, "run_times": {"this_property": ["Our DFT code, r²SCAN+rVV10 single point with Bader charges (28 atoms, 160 k-points): 11 s on 16 vCPUs (AMD EPYC)."]}}